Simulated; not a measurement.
{"material": "rutile TiO₂ with 4 Te for Ti in 8 formula units, with its cations in a quasi-random order, stress-free", "wanted": "its energy against competing phases", "series": ["rutile TiO₂ with 4 M for Ti in 8 formula units, with its cations in a quasi-random order, stress-free: M changes", "rutile TiO₂ with n times 1 Te for Ti, with its cations in a quasi-random order, stress-free: the share changes"], "method": "Plane-wave PAW DFT in VASP 6.6.1 (a patched build, r10 and r13), at 0 K and without spin, in a neutral periodic cell, Ti₄Te₄O₁₆. It has a cutoff of 600 eV, mostly the GW potentials, a correction for Pulay stress, and 16 k-points, moved a quarter of a step off Γ. Its cations' order is the one in that cell whose pair correlations are nearest to a random alloy's. The learned potential PET-MAD searched for distortions from 34 shaken starts, and PBEsol relaxed its lowest 3 minima and went on from the lowest. As the cell repeats, its added Te atoms form an endless network of sites under 4.7 Å apart. Each functional relaxed the atoms and the lattice itself, and went on downhill wherever a vibration at Γ was unstable, alone or with a strain, whose stiffness was taken from the learned potential. So only distortions with this cell's period were tried. Each other phase has its own search and relaxations, in a cell and on a k-mesh of its own. The α-PbO₂-type and brookite cells had no test of their vibrations in DFT. Since the functionals then had different forms of the α-PbO₂-type cell, r²SCAN+rVV10, PBEsol and the LDA each relaxed another functional's form too. That gave no minimum of this phase over 0.5 meV per formula unit below the one that each functional already had, which may be such a form itself. HSE06's energies are for the r²SCAN+rVV10 structures, as PBEsol's on a fine k-mesh plus the hybrid's change from it on a coarse one.", "definitions": "A formula unit is that of the undoped host, TiO₂, with its share of any added or missing atoms. Energies have no zero-point or thermal part, and no surfaces. A cell's framework is the bonds of the cations on Ti's sites, up to 1.3 times each one's mean length. The cell counts as its phase while it keeps most of the ideal framework's bonds, gains few others, and keeps roughly its shape, so it may be tilted, distorted, or rebuilt around a dopant. Coordinations are Hoppe's effective ones.", "known_errors": ["Against measurements, where the first method is judged by marks that were set beforehand.", "The enthalpy from undoped rutile to anatase, brookite and α-PbO₂-type TiO₂, in r²SCAN+rVV10, PBEsol, the LDA and HSE06: 3 changes are off by 169%, 287%, 240% and 305% of their mean size (mark 50%); the sign is right in 0, 0, 0 and 0 of 3 (mark 100%). That misses.", "Every method here puts undoped anatase, brookite and α-PbO₂-type TiO₂ below rutile, though all three are measured to lie above it.", "In four cases, finer k-meshes moved these energies by up to 1.5 meV per formula unit (6% of that difference), and HSE06's by up to 4 meV (1% of that one).", "A doped cell is one arrangement, and not an average over them. So the arrangement, and the cell's shape, can decide the sign of a change, and of a trend with the share.", "The learned potential slightly favours polar forms. Of the first 135 cells that were searched again from another seed, two ended lower, by 1 and 4 meV per formula unit. "], "doubts": ["Some of these results are doubtful; see the notes after them."], "the anatase phase's energy over the rutile one's, in meV per formula unit": {"r²SCAN+rVV10": -67.5, "PBEsol": -48.2, "LDA": -20.6, "HSE06": -120.7, "methods_agree_on_the_sign": "yes"}, "the α-PbO₂-type phase's energy over the rutile one's, in meV per formula unit": {"r²SCAN+rVV10": -113.7, "PBEsol": -101.6, "LDA": -101.6, "HSE06": -128.4, "methods_agree_on_the_sign": "yes"}, "the brookite phase's energy over the rutile one's, in meV per formula unit": {"r²SCAN+rVV10": -178.8, "PBEsol": -143.1, "LDA": -138.7, "HSE06": -201.5, "methods_agree_on_the_sign": "yes"}, "changes": {"from": "rutile TiO₂, stress-free", "the anatase phase's energy over the rutile one's, in meV per formula unit": {"r²SCAN+rVV10": -63.2, "PBEsol": 14.6, "LDA": 14.0, "HSE06": -29.4, "methods_agree_on_the_sign": "no"}, "the α-PbO₂-type phase's energy over the rutile one's, in meV per formula unit": {"r²SCAN+rVV10": -87.1, "PBEsol": -79.2, "LDA": -73.1, "HSE06": -122.2, "methods_agree_on_the_sign": "yes"}, "the brookite phase's energy over the rutile one's, in meV per formula unit": {"r²SCAN+rVV10": -163.1, "PBEsol": -101.8, "LDA": -107.3, "HSE06": -160.7, "methods_agree_on_the_sign": "yes"}}, "each_phase_in_r²SCAN+rVV10": {"rutile": {"space_group": "P1", "a_b_c_A": [4.739, 4.839, 3.308], "volume_per_formula_unit_A3": 37.84, "mean_bond_A_and_coordination": {"Ti": [1.905, 4.5], "Te": [1.976, 3.6]}, "framework's_bonds": {"ideal": 48, "lost": 6, "new": 0}, "largest_shift_from_an_ideal_site_A": 0.59, "HSE06_gap_eV": 3.36}, "anatase": {"space_group": "P1", "a_b_c_A": [3.938, 3.632, 11.572], "volume_per_formula_unit_A3": 40.89, "mean_bond_A_and_coordination": {"Te": [1.93, 3.3], "Ti": [1.916, 5.1]}, "framework's_bonds": {"ideal": 48, "lost": 11, "new": 1}, "largest_shift_from_an_ideal_site_A": 1.63, "HSE06_gap_eV": 3.83}, "α-PbO₂-type": {"space_group": "P1", "a_b_c_A": [5.103, 5.8, 5.235], "volume_per_formula_unit_A3": 38.4, "mean_bond_A_and_coordination": {"Ti": [1.908, 4.8], "Te": [1.977, 3.7]}, "framework's_bonds": {"ideal": 48, "lost": 8, "new": 0}, "largest_shift_from_an_ideal_site_A": 0.7, "HSE06_gap_eV": 3.7}, "brookite": {"space_group": "P1", "a_b_c_A": [11.182, 5.334, 5.268], "volume_per_formula_unit_A3": 39.08, "mean_bond_A_and_coordination": {"Te": [1.975, 3.9], "Ti": [1.936, 5.4]}, "framework's_bonds": {"ideal": 48, "lost": 6, "new": 0}, "largest_shift_from_an_ideal_site_A": 1.18, "HSE06_gap_eV": 3.6}}, "notes_on_the_results": {"doubts": ["The functionals end in different forms of the rutile cell, whose framework's bonds number 42 in r²SCAN+rVV10, 45 in PBEsol and 47 in the LDA.", "The anatase cell is partly rebuilt, since its framework has 1 bond that the ideal phase lacks.", "The functionals end in different forms of the anatase cell, whose framework's bonds number 38 in r²SCAN+rVV10, 39 in PBEsol and 42 in the LDA.", "The functionals end in different forms of the α-PbO₂-type cell, whose framework's bonds number 40 in r²SCAN+rVV10, 41 in PBEsol and 45 in the LDA."]}, "run_times": ["a search with the learned potential PET-MAD, 4 runs (24 atoms): 77 to 175 s each on 16 vCPUs (AMD EPYC, Intel Xeon).", "PBEsol relaxation in VASP, 12 runs (24 atoms): 100 to 859 s each on 16 vCPUs (AMD EPYC, Intel Xeon).", "PBEsol forces on displaced atoms in VASP, 18 runs (24 atoms): 629 to 1,726 s each on 16 vCPUs (AMD EPYC, Intel Xeon).", "r²SCAN+rVV10 relaxation in VASP, 7 runs (24 atoms): 551 to 1,337 s each on 16 vCPUs (AMD EPYC, Intel Xeon).", "PBEsol permittivity and Born charges by perturbation theory in VASP, 3 runs (24 atoms): 1,475 to 2,721 s each on 16 vCPUs (AMD EPYC).", "r²SCAN+rVV10 forces on displaced atoms in VASP, 25 runs (24 atoms): 706 to 1,454 s each on 16 vCPUs (AMD EPYC, Intel Xeon).", "LDA relaxation in VASP, 5 runs (24 atoms): 250 to 523 s each on 16 vCPUs (AMD EPYC).", "LDA forces on displaced atoms in VASP, 9 runs (24 atoms): 205 to 1,018 s each on 16 vCPUs (AMD EPYC, Intel Xeon).", "r²SCAN+rVV10 relaxation under constant forces in VASP, 4 runs (24 atoms): 984 to 1,303 s each on 16 vCPUs (AMD EPYC).", "r²SCAN+rVV10 levels on a fine mesh in VASP (24 atoms): 469 s on 16 vCPUs (AMD EPYC).", "PBEsol relaxation under constant forces in VASP, 2 runs (24 atoms): 278 to 342 s each on 16 vCPUs (AMD EPYC).", "PBEsol levels on a fine mesh in VASP, 5 runs (24 atoms): 203 to 422 s each on 16 vCPUs (AMD EPYC, Intel Xeon).", "LDA permittivity and Born charges by perturbation theory in VASP (24 atoms): 1,922 s on 16 vCPUs (AMD EPYC).", "LDA relaxation under constant forces in VASP, 2 runs (24 atoms): 250 to 260 s each on 16 vCPUs (AMD EPYC).", "LDA levels on a fine mesh in VASP (24 atoms): 204 s on 16 vCPUs (AMD EPYC).", "HSE06 single point in VASP, 4 runs (24 atoms): 720 to 1,103 s each on 32 vCPUs (AMD EPYC).", "dielectric-dependent hybrid single point in VASP (24 atoms): 619 s on 32 vCPUs (Intel Xeon)."]}